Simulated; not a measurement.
{"formula": "BaNb2O6", "space_group": "Pbam", "property": "barrier to an ion's migration", "of": {"ion": "Ba", "charge": 2, "mechanism": "interstitial", "path": "the easiest that leads in all three directions"}, "method": {"name": "r²SCAN in a supercell, on paths from nudged elastic bands in the learned potential PET-MAD", "program": "The DFT code, with UPET 0.3.1 and ASE 3.30 for the paths", "known_error": "For insulators' own interstitials we have compared only four barriers with measurements, and plain r²SCAN was 0.2 to 0.4 eV too low for F in three fluorites, and 0.06 for Ag in AgBr; the highest of those barriers is about 1.0 eV."}, "notes": ["The barrier is the least energy, above the lowest form of one isolated interstitial, at which the hops that were found join into one network in three directions. The energy to make the interstitial, its binding to other defects, and zero-point motion are left out.", "The supercell has 72 atoms and repeats every 9.9 Å, with the crystal's lattice held. The interstitial is made by adding Ba²⁺, against a uniform background charge, so no polaron goes with it.", "The potential's own values and the hops' lengths come from structures that the learned potential PET-MAD relaxed and DFT didn't. The potential was trained on r²SCAN, and has no notion of charge.", "Within one search, any second potential only recalculates the energies, with no atom moved, and its figures aren't given here.", "Fixed settings of the search for hops, unless a run says otherwise: BFGS relaxes the defect's forms to 0.015 eV/Å or for 150 steps, whichever comes first. A band starts with 5 to 9 images between its ends, and has springs of 1 eV/Å² and the improved tangent. FIRE moves it to 0.3 eV/Å or for 25 steps, and then, with its top image climbing and looser limits for the others, to 0.04 eV/Å or for 80 steps. A band that passes a resting place is split there. A top image that hasn't settled is then moved on its own, by BFGS. A hop is given up if its ends relax to other places, if over 0.12 eV/Å is left on its top image, or if an atom jumps over 2.2 Å between images. In a larger cell BFGS relaxes each form and saddle to 0.01 eV/Å or for 110 steps, with a saddle kept from moving along its band. Any band still running 120 minutes into the search is stopped, and so is any relaxation at 180 minutes.", "Fixed settings of DFT's correction of a hop: it takes up to 10 quasi-Newton steps, which start from the potential's force constants and move no atom over 0.2 Å. They end once the next is predicted to change the energy by under 0.02 eV, or 0.06 after the last that is allowed, and that change is added. A saddle whose first forces reach 0.15 eV/Å (rms) is also tested by a step off it, if any step is left.", "The remaining notes are on the crystal's structure and ground state.", "A measured crystal that otherwise matches it is reported with a distortion to a lower symmetry, which the calculated one lacks.", "In a wide-gap oxide of Ti, V, Nb, Ta, Mo or W, the gap in r²SCAN is typically 0 to 15% below the measured edge of absorption, by our tests."], "caution": "Some of these results are doubtful; see the notes after them.", "structure": {"cell": {"a": 6.13, "b": 10.47, "c": 3.897}, "sites": [["Ba", "2a", 0, 0, 0], ["Nb", "4h", 0.0447, 0.3483, 0.5], ["O", "4g", 0.0925, 0.3483, 0], ["O", "4h", 0.1136, 0.8048, 0.5], ["O", "4h", 0.1955, 0.5397, 0.5]], "relaxed_in": "r²SCAN", "starting_structure": "a measured one from the Crystallography Open Database"}, "values": {"barrier_in_all_three_directions_eV": 3.71, "hops_calculated_in_DFT": [{"between": "two like forms of the interstitial", "atoms_move_by_Å": [3.9, 1.55, 1.55], "saddle_above_the_lowest_form_eV": 2.59}, {"between": "two like forms of the interstitial", "atoms_move_by_Å": [4.1, 1.55, 1.55], "saddle_above_the_lowest_form_eV": 3.71}], "neighbours_of_the_ion_that_moves_farthest": {"at_the_limiting_saddle": "4 O at 2.37 to 2.48 Å, 2 more O at 2.84 to 2.96 Å and 4 Nb at 2.98 to 3.23 Å", "nearest_other_atom_there": "Ba at 3.13 Å"}, "by_the_learned_potential_alone": {"barrier_in_all_three_directions_without_size_correction_eV": null, "energies_along_the_limiting_hop_without_size_correction_eV": [0.0, 0.7, 1.83, 3.05, 3.79, 3.15, 1.97, 0.67, 0.0], "limiting_hop_bows_by_Å": 0.9}}, "ground_state": {"method": "r²SCAN", "program": "dft", "energy_above_hull_meV_per_atom": 0, "magnetic_order": "none"}, "notes_on_the_results": {"notes": ["As the potential relaxes it in this supercell, without DFT, the interstitial is a pair of Ba atoms 3.11 Å apart, in place of one on a site of Ba.", "The barrier isn't corrected for the strain between the defect and its periodic copies, which is often worth 0.1 eV. The potential's correction, from a cell of 288 atoms (16.1 Å), wasn't applied, since its energies, on structures that it relaxed and DFT didn't, shift there against each other by up to 1.12 eV, which is more than strain would explain, so the cell's size may matter more than usual.", "On the potential's interstitial and saddle, r²SCAN found forces of 0.18 eV/Å (rms). Relaxing them in r²SCAN moved atoms by up to 0.07 Å. That took 1 step for the interstitial and 1 step for the saddle.", "The easiest path, which crosses the crystal along c, takes 2.59 eV, by a calculation that rests partly on structures which only the potential relaxed.", "The potential's own barrier has no value, since the top of a hop that may decide the barrier changes from 2.84 to 3.95 eV between supercells of 72 and 288 atoms. Taken as they stand, its energies give 3.79 eV in this supercell. The potential's own barrier is rough, as any over 3 eV is, since a potential learns few cells that are so squeezed.", "The search follows a limited number of forms and hops, and can miss a lower path. Of 7 candidate hops, 6 were followed to a saddle, and 3 of those proved to be several hops in a row.", "The remaining notes are on the crystal's structure and ground state.", "The crystal's relaxation began in space group P2_1/c with 18 atoms in the primitive cell, and ended within 0.03 Å of the higher symmetry of space group Pbam."]}, "run_times": {"this_property": ["The learned potential PET-MAD, relaxations and nudged elastic bands for an interstitial's hops (73 atoms, at least 6 paths, minima and saddles relaxed again with 289 atoms): 39 min on 16 vCPUs (AMD EPYC).", "The learned potential PET-MAD, finite-difference Hessian to precondition DFT's steps, 3 runs (73 atoms): 54 to 58 s each on 4 vCPUs (AMD EPYC), summing to 2.8 min.", "r²SCAN single point, 8 runs (73 atoms, 1 k-point, charged cell): 17 to 19 s each on 4 vCPUs (AMD EPYC), summing to 2.4 min.", "Together these used 11 vCPU-hours."]}}